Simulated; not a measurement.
{"formula": "Rb3(AsF6)F", "space_group": "P4/mbm", "property": "magnetic ground state among collinear orders", "method": {"name": "r²SCAN", "program": "dft", "known_error": "On insulators without a U in our tests, it told rightly whether a magnet has a net moment or is an antiferromagnet in 124 of 135, missed measured ordered moments by 0.4 μB on average, and gave an order to 9 of 22 that really have none. Its competing phases and elements may have used any of our builds. Put on one zero, their energies agreed within 0.13 meV per atom in nine of ten, but about one magnetic run in fifty ended in another state."}, "notes": ["The moments are spins alone, and a site's is that within a sphere whose radius is about 0.4 of its atom's shortest bond.", "A label such as F2 counts that element's sites, in the structure's order."], "caution": "Some of these results are doubtful; see the notes after them.", "structure": {"cell": {"a": 8.103, "c": 5.972}, "sites": [["Rb", "2a", 0, 0, 0], ["Rb", "4h", 0.1892, 0.6892, 0.5], ["As", "2d", 0, 0.5, 0], ["F", "2b", 0, 0, 0.5], ["F", "4g", 0.1649, 0.6649, 0], ["F", "8k", 0.3856, 0.8856, 0.2286]], "relaxed_in": "r²SCAN", "starting_structure": "a calculated one from the Alexandria database"}, "values": {"magnetic_order": "antiferromagnetic", "kind_of_order_is_decided_in_this_method": true, "net_moment_μB_per_formula_unit": 0.0, "site_moments_μB": {"As": [0.2, -0.2], "F2": [0.11, -0.11], "F3": [0.1, -0.1]}, "list_of_orders": [{"order": "the ground state's order (spins opposed in all of the As–As pairs at 5.73 Å and all at 5.97 Å)", "energy_meV_per_magnetic_atom": -2.3}, {"order": "spins opposed in all of the As–As pairs at 5.73 Å and none at 5.97 Å", "energy_meV_per_magnetic_atom": -1.6}, {"order": "spins opposed in half of the As–As pairs at 5.73 Å and all at 5.97 Å", "energy_meV_per_magnetic_atom": -1.6}, {"order": "spins opposed in none of the As–As pairs at 5.73 Å and all at 5.97 Å", "energy_meV_per_magnetic_atom": -0.9}, {"order": "parallel spins", "energy_meV_per_magnetic_atom": 0}]}, "ground_state": {"method": "r²SCAN", "program": "dft", "energy_above_hull_meV_per_atom": 83}, "notes_on_the_results": {"notes": ["By their coarse meshes of k-points, the list's energies can be several meV off.", "Spins are parallel out to 3.78 Å, and opposed in all of the As–F2 pairs at 3.84 Å and in all of the F2–F2 pairs at 4.28 Å.", "This is the lowest state found from seven collinear starts. The list's distances and energies, per magnetic atom, are from rougher runs with fewer k-points, on the structure relaxed from parallel spins. With the full k-points, and relaxed only where that promised a gain, this state lies 2.3 meV per magnetic atom below parallel spins. Relaxing this order promised next to no gain, so its structure is the one to which the parallel start relaxed. The list leaves out further states, from −0.9 up. The atoms that count as magnetic here are all of the As and 2/7 of the F.", "Where a spin is spread over several atoms, as here, the gap in r²SCAN was typically about half of HSE06's in our tests."]}}